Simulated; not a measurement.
{"formula": "CdF2", "space_group": "Fm-3m", "property": "relaxed structure and ground state", "method": {"name": "PBEsol", "program": "dft", "in_general": "The crystal is relaxed with density functional theory in a plane-wave PAW code, using PBEsol, a GGA functional, with spin. DFT starts from a learned potential's guess (PET-MAD or PET-OMat) where that lies near the starting structure, and from the starting structure too where the guess goes far. A few collinear magnetic orders are tried wherever a moment survives, and the relaxation keeps the starting symmetry unless such an order lowers it. All this is at 0 K, for perfectly ordered crystals, without zero-point energy, spin–orbit coupling, a Hubbard U or long-range dispersion forces."}, "values": {"volume_Å3_per_atom": 13.0, "density_g_per_cm3": 6.4, "formation_energy_eV_per_atom": -2.17, "band_gap_eV": 2.94, "least_direct_gap_eV": 3.43, "magnetic_order": "none"}, "structure": {"cell": {"a": 5.383}, "sites": [["Cd", "4a", 0, 0, 0], ["F", "8c", 0.25, 0.25, 0.25]], "relaxed_in": "PBEsol", "starting_structure": "a measured one from the Crystallography Open Database", "before_relaxation": {"space_group": "Fm-3m", "cell": {"a": 5.388}, "sites": [["Cd", "4a", 0, 0, 0], ["F", "8c", 0.25, 0.25, 0.25]]}}, "measured": ["Measured at an unlisted temperature: a = 5.388 Å (Wyckoff, Crystal Structures, volume 1, 1963; COD 9009006). The relaxed volume is 0.3% smaller."], "notes_on_the_results": {"notes": ["Relaxed CdF₂: space group Fm-3m, 3 atoms in the primitive cell, 13.00 Å³ per atom, 6.40 g/cm³", "Neighbours: Cd has 8 F at 2.33 Å [CdF₈ cube]. F has 4 Cd at 2.33 Å. The shortest Cd–Cd distance is 3.81 Å.", "Formation energy: −2.170 eV per atom, from hcp Cd (space group P6_3/mmc) and F₂ molecules.", "Magnetism: no moments survive from a start with parallel spins.", "Band gap (PBEsol): 2.94 eV, indirect, from W to Γ. The least direct gap is 3.43 eV, at Γ."]}, "run_times": {"this_calculation": ["PBEsol single point, 2 runs (3 atoms): 1 s (6×6×6 k-mesh, spin-polarised) and 2 s (1,024 k-points) on 4 vCPUs (Intel Xeon).", "PBEsol relaxation (3 atoms, 6×6×6 k-mesh, 2 steps): 1 s on 4 vCPUs (Intel Xeon).", "PBEsol single point with band energies, 2 runs (3 atoms, 6×6×6 k-mesh): 1 s (bands at 68 k-points) and 2 s (bands at 15 k-points) on 4 vCPUs (Intel Xeon).", "Together these used 28 vCPU-seconds."]}}